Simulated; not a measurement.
{"formula": "Na2AgSb", "space_group": "Cmcm", "property": "band gap under pressure", "method": {"name": "r²SCAN+rVV10, from cells of slightly less and more volume with the shape and atoms relaxed, at 0 K", "program": "dft", "known_error": "In our tests of r²SCAN on nine mostly stiff crystals without moments, the gap's dE/d ln V was on average 1.0 eV from the measured one and its dE/dP 7 meV per GPa, though a soft crystal's error per GPa can be many times that."}, "notes": ["The slopes leave out spin–orbit coupling, which can change them.", "The remaining notes are on the crystal's structure and ground state.", "Without spin–orbit coupling, a narrow gap in r²SCAN+rVV10 of a compound of Sb, Te, Hg or Tl can be too wide as well as too narrow."], "caution": "Some of these results are doubtful; see the notes after them.", "structure": {"cell": {"a": 9.162, "b": 7.866, "c": 5.701}, "sites": [["Na", "8g", 0.1776, 0.3509, 0.25], ["Ag", "4a", 0, 0, 0], ["Sb", "4c", 0, 0.7084, 0.25]], "relaxed_in": "r²SCAN+rVV10", "starting_structure": "a measured one from the Crystallography Open Database"}, "values": {"gap_slope_with_pressure_meV_per_GPa": -25.8, "gap_slope_with_log_volume_eV": 0.72, "least_direct_gap_slope_with_log_volume_eV": 0.31, "hydrostatic_bulk_modulus_GPa": 28.0}, "ground_state": {"method": "r²SCAN+rVV10", "program": "dft", "energy_above_hull_meV_per_atom": 0, "band_gap_eV": 0.83, "band_gap_with_spin_orbit_eV": 0.78, "magnetic_order": "none"}, "notes_on_the_results": {"notes": ["With 2% less and more volume (steps of 0.02 in ln V), and the shape and atoms relaxed, the pressure changes by +0.59 and −0.53 GPa, which is a bulk modulus of 28.0 GPa. Each 1% of volume changes a by 0.42%, b by 0.31% and c by 0.27%.", "The r²SCAN+rVV10 gap changes by −15 meV when squeezed and by +14 meV when stretched, so dE/d ln V is 0.72 eV and dE/dP is −25.8 meV per GPa.", "The least direct gap changes by −6 meV when squeezed and by +6 meV when stretched, so its dE/d ln V is 0.31 eV and its dE/dP is −11.0 meV per GPa.", "A slope of under 1 eV in the volume is within the method's error, so even its sign is unsure.", "The remaining notes are on the crystal's structure and ground state.", "Learned potentials relaxed some other structures of this formula and put them higher, and DFT didn't calculate them, so one may still be lower."]}, "run_times": {"this_property": ["r²SCAN+rVV10 relaxation in a fixed cell, 6 runs (8 atoms, 180 k-points): from 8 s (1 step) to 12 s (3 steps) on 16 vCPUs (AMD EPYC), summing to 58 s.", "r²SCAN+rVV10 single point with band energies, 3 runs (8 atoms, 120 k-points, bands at 35 k-points): 11 to 12 s each on 4 vCPUs (AMD EPYC), summing to 35 s.", "Together these used 18 vCPU-minutes."]}}